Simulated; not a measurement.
{"series": "Crystals in P-62m with 1+2 Ge, 3 Os and 3 X in the primitive cell: Hall coefficients", "what_changes": "the element X, and at times its site or the structure's type", "about": "These values are gathered from the members' own records, and the series may have further members that aren't given here. A pair of members is compared in the methods that have both. The methods disagree on it if two put it in opposite orders, each by more than any stated margin, and it's otherwise too close to tell if one is within that margin. Signs are counted likewise. A percentage is null where the mean size is within the margin. Agreement between methods doesn't show that they're right.", "quantities": [{"quantity": "the mean weak-field Hall coefficient at 295 K, for equal mean free paths, in 1e-10 m³/C", "methods_and_checks": ["Plane-wave PAW DFT, on perfect crystals at zero pressure, some of which may really be disordered, or stable only at another pressure or temperature. The main method is r²SCAN. Every method takes the main one's 0 K lattice. The transport is semiclassical, and the scattering isn't calculated: all states are assumed to have equal paths. The mean is a third of the Hall tensor's trace, and is negative for electrons. Our Hall coefficients missed their lab check, which was fixed beforehand for equal paths. In 15 nonmagnetic compounds at room temperature, two of them silicides and none an aluminide, the main method's differed from the measured ones by a median 59%, with one sign wrong, and 5 of 14 elements' signs were wrong too. For equal times the compounds' differed by 57%, with no sign wrong. With the phonons' own scattering they differed by 39%, with no sign wrong, in the 14 that gave a value. Most of the measurements are of films or were read off figures, and three doubtful ones were left out. Other studies of three of our worst misses, which we looked for only afterwards, differ from those used by up to tenfold and lie nearer to ours, so these figures may overstate our errors up to twofold."], "members": [{"member": "ScOsGe (P-62m)", "note": "In HSE06 the program warned of a possible lower state, with a gap or unpaired spins, though true metals can get that warning too. None was searched for. For a field along at least one axis, the Hall coefficient's sign depends on the scattering. In r²SCAN its ρλ differs 27-fold between directions, so a polycrystal's Hall coefficient can lie far from this mean. In r²SCAN, PBEsol, LAK, HSE06 and r²SCAN with spin–orbit coupling it conducts so poorly in some direction that the Hall components with the current or the Hall voltage along it, and so their mean, may be numerically unsure.", "r²SCAN": 5.74, "PBEsol": 4.1, "LAK": 11.3, "HSE06": 22.0, "r²SCAN with spin–orbit coupling": 2.2}, {"member": "ZrOsGe (P-62m)", "note": "In HSE06 the program warned of a possible lower state, with a gap or unpaired spins, though true metals can get that warning too. None was searched for. For a field along at least one axis, the Hall coefficient's sign depends on the scattering. In r²SCAN its ρλ differs 4.7-fold between directions, so a polycrystal's Hall coefficient can lie far from this mean.", "r²SCAN": -5.8, "PBEsol": -6.85, "LAK": -4.85, "HSE06": -7.47, "r²SCAN with spin–orbit coupling": -4.04}, {"member": "HfOsGe (P-62m)", "note": "In HSE06 the program warned of a possible lower state, with a gap or unpaired spins, though true metals can get that warning too. None was searched for. For a field along at least one axis, the Hall coefficient's sign depends on the scattering. In r²SCAN its ρλ differs 5.3-fold between directions, so a polycrystal's Hall coefficient can lie far from this mean.", "r²SCAN": -7.84, "PBEsol": -8.08, "LAK": -8.07, "HSE06": -9.86, "r²SCAN with spin–orbit coupling": -5.85}], "agreement": {"margin": 0.05, "all methods": {"on_each_member's_sign": {"agree": 3, "disagree": 0}, "on_each_pair's_order": {"agree": 3, "disagree": 0}}, "PBEsol against r²SCAN": {"on_each_member's_sign": {"agree": 3, "disagree": 0}, "on_each_pair's_order": {"agree": 3, "disagree": 0}, "mean_difference": -0.977, "mean_absolute_difference_as_percent_of_the_mean_size": 15.1, "mean_absolute_difference_in_changes_between_members_as_percent_of_their_mean_size": 10.3}, "LAK against r²SCAN": {"on_each_member's_sign": {"agree": 3, "disagree": 0}, "on_each_pair's_order": {"agree": 3, "disagree": 0}, "mean_difference": 2.09, "mean_absolute_difference_as_percent_of_the_mean_size": 34.8, "mean_absolute_difference_in_changes_between_members_as_percent_of_their_mean_size": 42.6}, "HSE06 against r²SCAN": {"on_each_member's_sign": {"agree": 3, "disagree": 0}, "on_each_pair's_order": {"agree": 3, "disagree": 0}, "mean_difference": 4.19, "mean_absolute_difference_as_percent_of_the_mean_size": 102.9, "mean_absolute_difference_in_changes_between_members_as_percent_of_their_mean_size": 134.6}, "r²SCAN with spin–orbit coupling against r²SCAN": {"on_each_member's_sign": {"agree": 3, "disagree": 0}, "on_each_pair's_order": {"agree": 3, "disagree": 0}, "mean_difference": 0.07, "mean_absolute_difference_as_percent_of_the_mean_size": 37.6, "mean_absolute_difference_in_changes_between_members_as_percent_of_their_mean_size": 40.7}}}, {"quantity": "the mean weak-field Hall coefficient at 295 K, for equal relaxation times, in 1e-10 m³/C", "methods_and_checks": ["Plane-wave PAW DFT, on perfect crystals at zero pressure, some of which may really be disordered, or stable only at another pressure or temperature. The main method is r²SCAN. Every method takes the main one's 0 K lattice. The transport is semiclassical, and the scattering isn't calculated: all states are assumed to have equal times. The mean is a third of the Hall tensor's trace, and is negative for electrons. Our Hall coefficients missed their lab check, which was fixed beforehand for equal paths. In 15 nonmagnetic compounds at room temperature, two of them silicides and none an aluminide, the main method's differed from the measured ones by a median 59%, with one sign wrong, and 5 of 14 elements' signs were wrong too. For equal times the compounds' differed by 57%, with no sign wrong. With the phonons' own scattering they differed by 39%, with no sign wrong, in the 14 that gave a value. Most of the measurements are of films or were read off figures, and three doubtful ones were left out. Other studies of three of our worst misses, which we looked for only afterwards, differ from those used by up to tenfold and lie nearer to ours, so these figures may overstate our errors up to twofold."], "members": [{"member": "ScOsGe (P-62m)", "note": "In HSE06 the program warned of a possible lower state, with a gap or unpaired spins, though true metals can get that warning too. None was searched for. For a field along at least one axis, the Hall coefficient's sign depends on the scattering. In r²SCAN its ρλ differs 27-fold between directions, so a polycrystal's Hall coefficient can lie far from this mean. In r²SCAN, PBEsol, LAK, HSE06 and r²SCAN with spin–orbit coupling it conducts so poorly in some direction that the Hall components with the current or the Hall voltage along it, and so their mean, may be numerically unsure.", "r²SCAN": 26.7, "PBEsol": 21.3, "LAK": 24.3, "HSE06": 31.5, "r²SCAN with spin–orbit coupling": 26.3}, {"member": "ZrOsGe (P-62m)", "note": "In HSE06 the program warned of a possible lower state, with a gap or unpaired spins, though true metals can get that warning too. None was searched for. For a field along at least one axis, the Hall coefficient's sign depends on the scattering. In r²SCAN its ρλ differs 4.7-fold between directions, so a polycrystal's Hall coefficient can lie far from this mean.", "r²SCAN": -5.03, "PBEsol": -5.37, "LAK": -4.95, "HSE06": -6.14, "r²SCAN with spin–orbit coupling": -4.75}, {"member": "HfOsGe (P-62m)", "note": "In HSE06 the program warned of a possible lower state, with a gap or unpaired spins, though true metals can get that warning too. None was searched for. For a field along at least one axis, the Hall coefficient's sign depends on the scattering. In r²SCAN its ρλ differs 5.3-fold between directions, so a polycrystal's Hall coefficient can lie far from this mean.", "r²SCAN": -5.63, "PBEsol": -6.09, "LAK": -5.99, "HSE06": -7.38, "r²SCAN with spin–orbit coupling": -6.25}], "agreement": {"margin": 0.05, "all methods": {"on_each_member's_sign": {"agree": 3, "disagree": 0}, "on_each_pair's_order": {"agree": 3, "disagree": 0}}, "PBEsol against r²SCAN": {"on_each_member's_sign": {"agree": 3, "disagree": 0}, "on_each_pair's_order": {"agree": 3, "disagree": 0}, "mean_difference": -2.07, "mean_absolute_difference_as_percent_of_the_mean_size": 16.6, "mean_absolute_difference_in_changes_between_members_as_percent_of_their_mean_size": 15.7}, "LAK against r²SCAN": {"on_each_member's_sign": {"agree": 3, "disagree": 0}, "on_each_pair's_order": {"agree": 3, "disagree": 0}, "mean_difference": -0.893, "mean_absolute_difference_as_percent_of_the_mean_size": 7.6, "mean_absolute_difference_in_changes_between_members_as_percent_of_their_mean_size": 7.7}, "HSE06 against r²SCAN": {"on_each_member's_sign": {"agree": 3, "disagree": 0}, "on_each_pair's_order": {"agree": 3, "disagree": 0}, "mean_difference": 0.647, "mean_absolute_difference_as_percent_of_the_mean_size": 20.5, "mean_absolute_difference_in_changes_between_members_as_percent_of_their_mean_size": 20.3}, "r²SCAN with spin–orbit coupling against r²SCAN": {"on_each_member's_sign": {"agree": 3, "disagree": 0}, "on_each_pair's_order": {"agree": 3, "disagree": 0}, "mean_difference": -0.247, "mean_absolute_difference_as_percent_of_the_mean_size": 3.5, "mean_absolute_difference_in_changes_between_members_as_percent_of_their_mean_size": 2.8}}}, {"quantity": "the transverse magnetoresistance at 295 K, in 10 T and for a path of 10 nm, in %", "methods_and_checks": ["Plane-wave PAW DFT, on perfect crystals at zero pressure, some of which may really be disordered, or stable only at another pressure or temperature. The main method is r²SCAN. Every method takes the main one's 0 K lattice. The transport is semiclassical, and the scattering isn't calculated: all states are assumed to have equal paths. It's a mean over three axes at right angles, and has no lab check."], "members": [{"member": "ScOsGe (P-62m)", "note": "In HSE06 the program warned of a possible lower state, with a gap or unpaired spins, though true metals can get that warning too. None was searched for.", "r²SCAN": 0.96, "PBEsol": 0.96, "LAK": 0.8, "HSE06": 0.58, "r²SCAN with spin–orbit coupling": 1.0}, {"member": "ZrOsGe (P-62m)", "note": "In HSE06 the program warned of a possible lower state, with a gap or unpaired spins, though true metals can get that warning too. None was searched for.", "r²SCAN": 1.6, "PBEsol": 1.7, "LAK": 1.5, "HSE06": 1.5, "r²SCAN with spin–orbit coupling": 1.9}, {"member": "HfOsGe (P-62m)", "note": "In HSE06 the program warned of a possible lower state, with a gap or unpaired spins, though true metals can get that warning too. None was searched for.", "r²SCAN": 1.2, "PBEsol": 1.2, "LAK": 1.2, "HSE06": 1.1, "r²SCAN with spin–orbit coupling": 1.9}], "agreement": {"margin": 0.01, "all methods": {"on_each_member's_sign": {"agree": 3, "disagree": 0}, "on_each_pair's_order": {"agree": 2, "disagree": 0, "too_close_to_tell": 1}}, "PBEsol against r²SCAN": {"on_each_member's_sign": {"agree": 3, "disagree": 0}, "on_each_pair's_order": {"agree": 3, "disagree": 0}, "mean_difference": 0.0333, "mean_absolute_difference_as_percent_of_the_mean_size": 2.7, "mean_absolute_difference_in_changes_between_members_as_percent_of_their_mean_size": 15.6}, "LAK against r²SCAN": {"on_each_member's_sign": {"agree": 3, "disagree": 0}, "on_each_pair's_order": {"agree": 3, "disagree": 0}, "mean_difference": -0.0867, "mean_absolute_difference_as_percent_of_the_mean_size": 6.9, "mean_absolute_difference_in_changes_between_members_as_percent_of_their_mean_size": 25.0}, "HSE06 against r²SCAN": {"on_each_member's_sign": {"agree": 3, "disagree": 0}, "on_each_pair's_order": {"agree": 3, "disagree": 0}, "mean_difference": -0.193, "mean_absolute_difference_as_percent_of_the_mean_size": 15.4, "mean_absolute_difference_in_changes_between_members_as_percent_of_their_mean_size": 43.8}, "r²SCAN with spin–orbit coupling against r²SCAN": {"on_each_member's_sign": {"agree": 3, "disagree": 0}, "on_each_pair's_order": {"agree": 2, "disagree": 0, "too_close_to_tell": 1}, "mean_difference": 0.347, "mean_absolute_difference_as_percent_of_the_mean_size": 27.7, "mean_absolute_difference_in_changes_between_members_as_percent_of_their_mean_size": 103.1}}}]}